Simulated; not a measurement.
{"formula": "CoSb2F12", "space_group": "P-1", "property": "altermagnetism and spin splitting", "method": {"name": "r²SCAN+U+rVV10 (U = 2.3 eV on Co)", "program": "dft", "known_error": "Its classing of a given order agreed with a second analysis for all 137 antiferromagnets in our tests, so it is as sure as the calculated order and structure."}, "notes": ["The values leave out spin–orbit coupling.", "The remaining notes are on the crystal's structure and ground state.", "In our tests on five chlorides and bromides, the gap in r²SCAN with a U was up to 1.5 eV too narrow. We have tested no fluoride, whose gap may be several eV too narrow.", "r²SCAN+U+rVV10 can choose the wrong magnetic order, or give one to a crystal that really has none."], "structure": {"cell": {"a": 4.948, "b": 5.365, "c": 8.515, "alpha": 74.48, "beta": 89.87, "gamma": 62.85}, "sites": [["Co", "1a", 0, 0, 0], ["Sb", "2i", 0.2616, 0.5109, 0.7323], ["F", "2i", 0.0354, 0.2583, 0.4499], ["F", "2i", -0.0016, 0.7318, 0.8698], ["F", "2i", 0.0683, 0.2626, 0.7987], ["F", "2i", 0.463, 0.7441, 0.061], ["F", "2i", 0.453, 0.7439, 0.7138], ["F", "2i", 0.4606, 0.7458, 0.3699]], "relaxed_in": "r²SCAN+U+rVV10 (U = 2.3 eV on Co)", "starting_structure": "a guess, made by putting other elements into another crystal's structure, and relaxing or resizing it with learned potentials"}, "values": {"is_altermagnet": false, "largest_spin_moment_within_a_sphere_μB": 2.66}, "ground_state": {"method": "r²SCAN+U+rVV10", "program": "dft", "energy_above_hull_meV_per_atom": 0, "magnetic_order": "antiferromagnetic"}, "notes_on_the_results": {"notes": ["In the calculated order, spins are parallel out to 4.95 Å, and opposed in all of the Co–Co pairs at 5.37 Å and in all at 5.39 Å. The real crystal's pattern can be another.", "It isn't an altermagnet, since a translation takes one spin's atoms to the other's, which makes the two spins' bands the same at every k-point. None of the orders that were searched is one."]}}